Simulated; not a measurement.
{"subject": "A step of wet etching: the Si–Sb bond of SiH₂(OH)–SbH₂, attacked in water by water, helped by H₃PO₄, with 3 further water molecules", "context": "The cluster is a free molecule that stands for one site of antimony-doped silicon, with no lattice to hold it. The etchant is met in hot phosphoric acid. Clusters and etchants are crossed systematically, so this needn't be a workable etch, and one step's rate isn't a film's etch rate.", "cluster_smiles": "O[SiH2:1][SbH2:2]", "etchant_smiles": "[OH2:3].OP(O)(O)=O", "numbered_atoms": "1 is the centre, 2 leaves it, and 3 or an atom like it attacks. Protons on N, O, S and halogens are free to move, so the names are of the starting forms.", "total_charge": 0, "method": {"search": "A learned potential (OrbMol-v2), with a correction for the solvent that we fitted to DFT, searched at random for the complexes, intermediates and saddles, with protons passing directly or by way of the other molecules. It kept only paths on which the named etchant breaks the named bond, though a water may bind the centre too, and which leave the cluster's other bonds whole. So an attack by another of the molecules, on another bond or on a capping group may be faster. Most of that search ran on a quicker network that we taught to copy the potential, which then refined the lowest. All structures are closed shells, so no path by way of radicals, or of the solid's own electrons and holes, was searched.", "structures_and_vibrations": "B3LYP-D4 in PySCF, in a C-PCM continuum of water with SMD's radii (but at least 2 Å for metals), then converged the lowest candidates, followed each saddle downhill to both its ends by relaxations in short steps, and gave the vibrations, by differences of its forces. Its basis is def2-SVP on H to F, and def2-TZVP on heavier atoms without the main groups' f functions, with diffuse functions on N, chalcogens and halogens. Every structure, vibration and energy here is from DFT or beyond. ", "energies": "Final energies are single points by PySCF, in the def2-TZVPD basis with density fitting, in SMD's continuum of water at 25 °C, with SMD18's radii for Br and I and at least 2 Å for each metal. Elements past Kr have def2's scalar-relativistic core potentials, and there is no other relativity, no spin–orbit coupling and no counterpoise correction. The second continuum is C-PCM, with 1.2 times the van der Waals radii (1.32 Å for H, and at least 2.4 Å for metals) and no surface tensions. The values in a vacuum are on the same structures. There most ions with two or more negative charges don't bind their last electrons, which only the basis holds in. CCSD(T) is a composite estimate of its basis limit in a vacuum, with ωB97M-V's solvation energy added: Hartree–Fock in quadruple zeta, MP2's correlation extrapolated from triple and quadruple zeta (both by PySCF), and Psi4's DLPNO-CCSD(T) less its local MP2 in triple zeta, with its normal cut-offs, but for a tight one on pairs and looser ones on triples. The bases are jun-cc-pV(n+d)Z for H, B to F and Al to Cl, cc-pwCVnZ for the d block, and aug-cc-pwCVnZ less its highest diffuse shell for the heavier p block, with core potentials from Cu on. The d block's outer cores and the heavier p block's d shells are correlated, and other cores are frozen. On 14 small reactions of ours, the local approximation was 0.014 eV (0.6% of their mean size) from canonical CCSD(T) on average, and at most 0.04 eV (3%), and bound every complex a little too weakly.", "charges_and_bond_orders": "Charges, Wiberg's bond orders (both in intrinsic atomic orbitals) and frontier levels are ωB97M-V's in SMD. Atoms are numbered by their lines in that point's own structure, and angles are in degrees.", "free_energies": "A free energy adds to each method's energy the zero-point and thermal terms of a rigid rotor and harmonic oscillator, with Grimme's free-rotor entropy for soft modes, at 1 mol/L. Each state is the lowest arrangement that was found for it, with no symmetry number or entropy of conformers, so values are for one bond. Changes of conformer and of hydrogen bonds, the moves of protons away from an intermediate's centre or within the reactants' and products' complexes, and a metal's uptake of water are all taken to be fast.", "barriers_and_rates": "The barrier is the largest rise in free energy along the path, from the separate reactants, their complex, or any intermediate that is reached before that rise's top. B3LYP-D4, with estimated thermal terms, judges which minima off the path are so reached. But where such a minimum seemed deep enough to raise the barrier, and its way in lay within about 30 kJ/mol of that top, ωB97M-V at 25 °C settles it for all methods. Every method's barrier is along the path that is lowest by ωB97M-V, which needn't be its own lowest. Rates are Eyring's, with no tunnelling or recrossing. The continuum is that of pure water at 25 °C at every temperature, which is a rough stand-in for a hot or concentrated bath, and its own entropy is counted in the energy. Bringing molecules together costs a gas's entropy here, so a barrier from the separate reactants probably grows too fast with temperature, by roughly 15 kJ/mol in 100 K, and these rates give no reliable activation energy."}, "known_errors": "These calculations missed their check against measurements, in every method. On 31 measured rates of molecules in water, ωB97M-V's barriers are 13 kJ/mol (17%) off on average, which is over a hundredfold in rate. It orders 49 of 53 clearly different pairs of molecules' rates rightly, but its differences are about as far off as the measured ones are large. Against 19 etch rates of Si, Ge and their compounds, each taken as one site's barrier, it's 27 kJ/mol (30%) off, and orders only 16 of 21 clear pairs rightly, so it doesn't predict selectivities. Its 22 activation energies are 30 kJ/mol (51%) too low on average. No molecule tested an oxidation, fluoride's attack on Si, or any bond of Si or Ge but Si–O, and nothing tested HfO₂, ZrO₂, a low-k film or any III–V compound but AlN. Water's own path also runs in such a bath, so a barrier above water's doesn't mean that this etchant slows the step. In our own tests, three new searches in place of the one, with an earlier and less thorough way of following them up, moved 102 barriers by 4 kJ/mol (6%) on average, 13 of them by over 10, and by at most 26. Converging and vibrating the structures again in a triple-zeta basis on every atom moved 21 smaller cases' barriers by 1.2 kJ/mol (1.4%) on average, and by at most 4. The forces leave out the grid's response. Adding it, on a finer grid, moved 34 structures' free energies by 0.3 kJ/mol on average (0.4% of a typical barrier), and by at most 3.", "separate_reactants": {"about": "The zero of every level is the cluster alone at 1 mol/L, and the etchant together with its waters at 1 mol/L, each in the continuum.", "cluster": {"centre": "Si2", "centre's_charge": 0.86, "centre's_neighbours": [{"atoms": "Si2–Sb3", "group": "SbH₂, which leaves", "length_ang": 2.596, "bond_order": 0.99, "charge": 0.19}, {"atoms": "Si2–O1", "group": "OH", "length_ang": 1.67, "bond_order": 0.74, "charge": -0.91, "hydrogen_bonds_accepted": 0, "angle_from_the_leaving_atom": 115}, {"atoms": "Si2–H5", "group": "H", "length_ang": 1.489, "bond_order": 0.9, "charge": -0.18, "angle_from_the_leaving_atom": 109}, {"atoms": "Si2–H6", "group": "H", "length_ang": 1.483, "bond_order": 0.92, "charge": -0.16, "angle_from_the_leaving_atom": 111}], "highest_filled_eV": -8.729, "lowest_empty_eV": 1.001}, "etchant_with_its_waters": {"molecules": "H₃PO₄ + 4 H₂O", "highest_filled_eV": -11.133}}, "mechanism": "direct: no adduct of the new group was found to lie on the path", "lowest_path_found": [{"point": "the reactants' complex", "molecules": "H₃PO₄ + SbSiH₅O + 4 H₂O", "free_energy_at_25_C_kJ_per_mol": {"ωB97M-V": 25.1, "PBE0-D3(BJ)": 18.1, "r²SCAN-D4": 21.1, "LC-ωPBE-D3(BJ)": 22.6, "ωB97M-V in C-PCM": 30.9}, "energy_without_thermal_terms_by_ωB97M-V_kJ_per_mol": -36.6, "centre": "Si2", "centre's_charge": 0.85, "centre's_neighbours": [{"atoms": "Si2–Sb3", "group": "SbH₂, which leaves", "length_ang": 2.601, "bond_order": 0.97, "charge": 0.17}, {"atoms": "Si2–O1", "group": "OH", "length_ang": 1.669, "bond_order": 0.73, "charge": -0.89, "hydrogen_bonds_accepted": 1, "angle_from_the_leaving_atom": 111}, {"atoms": "Si2–H14", "group": "H", "length_ang": 1.484, "bond_order": 0.93, "charge": -0.16, "angle_from_the_leaving_atom": 110}, {"atoms": "Si2–H15", "group": "H", "length_ang": 1.488, "bond_order": 0.9, "charge": -0.17, "angle_from_the_leaving_atom": 112}]}, {"point": "saddle 1", "what": "Between the two ends of its descents, Si2–O12 forms, Si2–Sb3 breaks and H27 moves from O12 to O10.", "unstable_mode_per_cm": "50i", "that_mode_mostly_changes": ["Si2–Sb3"], "free_energy_at_25_C_kJ_per_mol": {"ωB97M-V": 76.0, "PBE0-D3(BJ)": 70.1, "r²SCAN-D4": 68.0, "LC-ωPBE-D3(BJ)": 78.1, "ωB97M-V in C-PCM": 75.1}, "energy_without_thermal_terms_by_ωB97M-V_kJ_per_mol": 18.3, "centre": "Si2", "centre's_charge": 1.2, "centre's_neighbours": [{"atoms": "Si2–Sb3", "group": "SbH₂, which leaves", "length_ang": 3.118, "bond_order": 0.44, "charge": -0.34}, {"atoms": "Si2–O1", "group": "OH", "length_ang": 1.692, "bond_order": 0.67, "charge": -0.85, "hydrogen_bonds_accepted": 1, "angle_from_the_leaving_atom": 86}, {"atoms": "Si2–O12", "group": "OH", "length_ang": 1.74, "bond_order": 0.57, "charge": -0.84, "hydrogen_bonds_accepted": 1, "angle_from_the_leaving_atom": 178}, {"atoms": "Si2–H14", "group": "H", "length_ang": 1.475, "bond_order": 0.88, "charge": -0.19, "angle_from_the_leaving_atom": 81}, {"atoms": "Si2–H15", "group": "H", "length_ang": 1.471, "bond_order": 0.87, "charge": -0.19, "angle_from_the_leaving_atom": 83}], "other_changing_bonds": [{"atoms": "O10–H27", "length_ang": 1.065, "bond_order": 0.58}, {"atoms": "O12–H27", "length_ang": 1.421, "bond_order": 0.24}]}, {"point": "intermediate 1", "what": "an intermediate with the bond broken and a new group on the centre", "molecules": "H₃PO₄ + SiH₄O₂ + SbH₂⁻ + H₃O⁺ + 2 H₂O", "free_energy_at_25_C_kJ_per_mol": {"ωB97M-V": 55.3, "PBE0-D3(BJ)": 50.5, "r²SCAN-D4": 47.1, "LC-ωPBE-D3(BJ)": 60.1, "ωB97M-V in C-PCM": 53.4}, "energy_without_thermal_terms_by_ωB97M-V_kJ_per_mol": -1.0, "centre": "Si2", "centre's_charge": 1.38, "centre's_neighbours": [{"atoms": "Si2–Sb3", "group": "SbH₂, which leaves", "length_ang": 4.361, "bond_order": 0, "charge": -0.48}, {"atoms": "Si2–O1", "group": "OH", "length_ang": 1.65, "bond_order": 0.75, "charge": -0.87, "hydrogen_bonds_accepted": 1, "angle_from_the_leaving_atom": 47}, {"atoms": "Si2–O12", "group": "OH", "length_ang": 1.669, "bond_order": 0.71, "charge": -0.87, "hydrogen_bonds_accepted": 1, "angle_from_the_leaving_atom": 95}, {"atoms": "Si2–H14", "group": "H", "length_ang": 1.472, "bond_order": 0.9, "charge": -0.18, "angle_from_the_leaving_atom": 151}, {"atoms": "Si2–H15", "group": "H", "length_ang": 1.476, "bond_order": 0.89, "charge": -0.18, "angle_from_the_leaving_atom": 75}]}, {"point": "saddle 2", "what": "Between the two ends of its descents, H22 moves from O8 to Sb3.", "unstable_mode_per_cm": "1115i", "that_mode_mostly_changes": ["O8–H22", "Sb3–H22"], "free_energy_at_25_C_kJ_per_mol": {"ωB97M-V": 61.7, "PBE0-D3(BJ)": 56.2, "r²SCAN-D4": 48.4, "LC-ωPBE-D3(BJ)": 66.3, "ωB97M-V in C-PCM": 65.1}, "energy_without_thermal_terms_by_ωB97M-V_kJ_per_mol": 12.1, "centre": "Si2", "centre's_charge": 1.37, "centre's_neighbours": [{"atoms": "Si2–Sb3", "group": "SbH₂, which leaves", "length_ang": 4.304, "bond_order": 0, "charge": -0.26}, {"atoms": "Si2–O1", "group": "OH", "length_ang": 1.664, "bond_order": 0.73, "charge": -0.86, "hydrogen_bonds_accepted": 1, "angle_from_the_leaving_atom": 63}, {"atoms": "Si2–O10", "group": "OH", "length_ang": 1.665, "bond_order": 0.72, "charge": -0.86, "hydrogen_bonds_accepted": 1, "angle_from_the_leaving_atom": 66}, {"atoms": "Si2–H14", "group": "H", "length_ang": 1.475, "bond_order": 0.89, "charge": -0.18, "angle_from_the_leaving_atom": 85}, {"atoms": "Si2–H15", "group": "H", "length_ang": 1.47, "bond_order": 0.91, "charge": -0.17, "angle_from_the_leaving_atom": 161}], "other_changing_bonds": [{"atoms": "Sb3–H22", "length_ang": 2.09, "bond_order": 0.48}, {"atoms": "O8–H22", "length_ang": 1.184, "bond_order": 0.44}], "other_imaginary_modes_counted_as_real_per_cm": ["14i"]}, {"point": "the products' complex", "molecules": "H₃PO₄ + SiH₄O₂ + SbH₃ + 3 H₂O", "free_energy_at_25_C_kJ_per_mol": {"ωB97M-V": -51.7, "PBE0-D3(BJ)": -41.4, "r²SCAN-D4": -50.2, "LC-ωPBE-D3(BJ)": -48.7, "ωB97M-V in C-PCM": -48.0}, "energy_without_thermal_terms_by_ωB97M-V_kJ_per_mol": -100.5, "centre": "Si2", "centre's_charge": 1.4, "centre's_neighbours": [{"atoms": "Si2–Sb3", "group": "SbH₃, which leaves", "length_ang": 4.631, "bond_order": 0, "charge": 0.35}, {"atoms": "Si2–O1", "group": "OH", "length_ang": 1.643, "bond_order": 0.78, "charge": -0.9, "hydrogen_bonds_accepted": 1}, {"atoms": "Si2–O10", "group": "OH", "length_ang": 1.668, "bond_order": 0.7, "charge": -0.87, "hydrogen_bonds_accepted": 1}, {"atoms": "Si2–H14", "group": "H", "length_ang": 1.476, "bond_order": 0.89, "charge": -0.19}, {"atoms": "Si2–H15", "group": "H", "length_ang": 1.478, "bond_order": 0.87, "charge": -0.2}]}], "barrier": {"at_25_C_kJ_per_mol": {"ωB97M-V": 76.0, "PBE0-D3(BJ)": 70.1, "r²SCAN-D4": 68.0, "LC-ωPBE-D3(BJ)": 78.1, "ωB97M-V in C-PCM": 75.1}, "range_over_the_methods_kJ_per_mol": 10.1, "that_range_as_percent_of_ωB97M-V's_barrier": 13, "by_ωB97M-V_it_runs": "from the separate reactants to saddle 1", "its_parts_by_ωB97M-V_kJ_per_mol": {"energy_in_a_vacuum": 1.4, "the_continuum": 16.9, "zero_point_energy": 3.0, "thermal_enthalpy": -2.5, "minus_T_times_entropy": 57.1}, "the_same_rise_by_the_structures'_B3LYP-D4_kJ_per_mol": 83.4}, "rates": [{"celsius": 25, "barrier_by_ωB97M-V_kJ_per_mol": 76.0, "log10_of_the_rate_per_second_with_1_mol_per_L_of_etchant": {"ωB97M-V": -0.5, "PBE0-D3(BJ)": 0.5, "r²SCAN-D4": 0.9, "LC-ωPBE-D3(BJ)": -0.9, "ωB97M-V in C-PCM": -0.4}, "log10_of_the_dilute_rate_constant_from_the_separate_reactants_by_ωB97M-V_L_per_mol_s": -0.5}, {"celsius": 80, "barrier_by_ωB97M-V_kJ_per_mol": 87.1, "log10_of_the_rate_per_second_with_1_mol_per_L_of_etchant": {"ωB97M-V": 0.0, "PBE0-D3(BJ)": 0.9, "r²SCAN-D4": 1.2, "LC-ωPBE-D3(BJ)": -0.3, "ωB97M-V in C-PCM": 0.1}}, {"celsius": 160, "barrier_by_ωB97M-V_kJ_per_mol": 103.5, "log10_of_the_rate_per_second_with_1_mol_per_L_of_etchant": {"ωB97M-V": 0.5, "PBE0-D3(BJ)": 1.2, "r²SCAN-D4": 1.4, "LC-ωPBE-D3(BJ)": 0.2, "ωB97M-V in C-PCM": 0.6}}], "net_reaction": {"about": "That bond's reaction with the neutral reagent, between separate molecules in the continuum with no explicit water, each at 1 mol/L but for water, which is pure. Against eight measured equilibria, ωB97M-V's net reactions are 28 kJ/mol (109%) too favourable for the four in which HF replaces a borate's OH, and 6 (47%) off on average for the rest.", "smiles": "O + O[SiH2][SbH2] >> O[SiH2]O + [SbH3]", "free_energy_at_25_C_kJ_per_mol": {"ωB97M-V": -86.1, "PBE0-D3(BJ)": -68.7, "r²SCAN-D4": -81.3, "LC-ωPBE-D3(BJ)": -77.3, "CCSD(T)": -81.2, "ωB97M-V in C-PCM": -90.2}, "energy_without_thermal_terms_by_ωB97M-V_kJ_per_mol": -68.7}, "other_saddles_or_held_points": {"about": "These are the structures' own B3LYP-D4 energies, with no thermal terms, above the reactants' complex. None is on the paths above.", "list": [{"between": ["the reactants' complex", "an adduct"], "is_a_saddle": true, "energy_kJ_per_mol": 84.0, "changing_bonds_ang": ["Si–O 2.27"]}, {"between": ["intermediate 1", "an adduct"], "is_a_saddle": true, "energy_kJ_per_mol": 85.3, "changing_bonds_ang": ["Si–Sb 3.44"]}, {"between": ["the reactants' complex", "an adduct"], "is_a_saddle": true, "energy_kJ_per_mol": 86.5, "changing_bonds_ang": ["Si–Sb 2.75", "Si–O 1.92", "O–H 1.17", "O–H 1.26"]}, {"between": ["intermediate 1", "an adduct"], "is_a_saddle": true, "energy_kJ_per_mol": 97.4, "changing_bonds_ang": ["Si–Sb 3.17", "O–H 1.12", "O–H 1.31"]}]}, "starts_in_the_search": 8753, "series": ["SiH₂(OH) bound to a dopant, in which what changes is the group that leaves", "SiH₂(OH)–SbH₂ with each etchant"], "structures_ang": {"the separate cluster": ["O -0.702 0.194 1.533", "Si -0.836 0.371 -0.122", "Sb 1.322 -0.188 -1.454", "H -0.374 -0.653 1.872", "H -1.944 -0.478 -0.640", "H -1.207 1.795 -0.306", "H 2.279 0.631 -0.284", "H 1.463 -1.673 -0.599"], "the reactants' complex": ["O -1.265 0.907 1.443", "Si -2.705 0.066 1.499", "Sb -2.706 -1.914 -0.186", "O 1.058 -0.426 1.796", "O 1.980 -2.105 -1.458", "P 1.814 -0.560 -1.664", "O 2.361 0.186 -0.377", "O 0.251 -0.350 -1.674", "O 2.531 -0.088 -2.867", "O 0.848 -2.951 0.710", "O 1.915 3.004 -0.447", "O -0.543 2.018 -0.892", "H -1.048 1.378 0.594", "H -2.796 -0.461 2.884", "H -3.836 1.005 1.267", "H -3.047 -0.856 -1.495", "H -4.381 -2.165 0.116", "H 1.467 -0.226 2.652", "H 0.204 0.080 1.763", "H 1.524 -2.485 -0.625", "H 2.362 3.445 -1.185", "H -0.078 0.576 -1.448", "H -0.093 -3.112 0.524", "H 0.862 -2.112 1.228", "H 2.275 2.093 -0.438", "H 1.890 -0.035 0.494", "H -1.146 2.555 -1.428", "H 0.301 2.535 -0.786"], "saddle 1": ["O 1.427 0.681 0.827", "Si 0.663 0.447 2.318", "Sb 2.231 -2.244 2.465", "O 0.284 -2.390 -0.990", "O -1.433 -0.473 -0.564", "P -1.273 0.779 -1.495", "O 0.209 1.275 -1.370", "O -2.302 1.797 -1.124", "O -1.442 0.373 -2.993", "O -2.543 2.281 1.335", "O 0.258 -1.462 -3.625", "O -0.257 1.923 2.244", "H 2.053 -0.032 0.614", "H 1.475 0.710 3.520", "H -0.503 -0.443 2.421", "H 2.321 -2.771 0.812", "H 3.821 -1.575 2.328", "H 1.027 -2.376 -0.352", "H -0.097 -3.281 -0.917", "H -0.769 -1.227 -0.695", "H 0.679 1.082 -0.489", "H -2.796 3.209 1.487", "H -2.484 2.120 0.306", "H -0.764 -0.328 -3.312", "H 0.429 -1.854 -2.738", "H 1.111 -1.104 -3.918", "H -1.567 2.131 1.734", "H 0.243 2.752 2.172"], "intermediate 1": ["O 1.571 0.866 0.292", "Si 1.605 2.216 1.241", "Sb 1.967 -2.040 2.127", "O 0.796 -2.703 -1.579", "O -1.120 -1.037 -1.578", "P -0.888 0.393 -2.177", "O 0.633 0.726 -2.100", "O -1.812 1.369 -1.534", "O -1.063 0.325 -3.748", "O -2.052 1.369 1.015", "O -1.756 -1.140 1.186", "O 0.152 2.409 2.038", "H 1.639 -0.042 0.749", "H 1.742 3.348 0.311", "H 2.675 2.130 2.254", "H 0.348 -2.228 2.718", "H 1.704 -3.328 0.997", "H 1.151 -2.679 -0.664", "H 1.534 -2.416 -2.141", "H -0.335 -1.708 -1.640", "H 1.019 0.775 -1.159", "H -1.974 1.445 -0.005", "H -1.942 0.349 1.193", "H -1.977 0.189 -4.054", "H -0.918 -1.389 1.627", "H -1.575 -1.263 0.230", "H -1.241 1.815 1.408", "H 0.117 2.247 2.995"], "saddle 2": ["O 2.373 0.212 0.848", "Si 1.818 1.578 1.621", "Sb 1.241 -2.165 3.667", "O 0.551 0.179 -3.384", "O -1.360 0.130 0.388", "P -0.818 -1.265 -0.151", "O 0.610 -0.973 -0.789", "O -0.667 -2.243 1.021", "O -1.731 -1.742 -1.230", "O 0.263 1.319 2.156", "O -1.995 -0.078 -3.153", "O -2.525 1.848 -1.539", "H 2.622 -0.532 1.434", "H 2.696 1.904 2.760", "H 1.725 2.624 0.592", "H 2.720 -1.642 2.923", "H 0.916 -0.546 4.195", "H 0.976 -0.386 -4.049", "H 0.744 -0.243 -2.519", "H -0.805 0.590 1.082", "H -1.004 0.060 -3.379", "H 0.068 -2.101 1.939", "H 0.181 0.730 2.933", "H 1.301 -0.566 -0.191", "H -2.274 0.750 -2.615", "H -1.965 -0.816 -2.438", "H -2.193 1.367 -0.750", "H -3.467 2.006 -1.370"], "the products' complex": ["O -1.310 -1.043 -1.895", "Si -0.098 -0.567 -2.897", "Sb 1.967 2.556 -0.171", "O -1.590 2.315 1.536", "O 1.373 -1.014 0.624", "P -0.028 -1.054 1.354", "O -0.455 -2.553 1.506", "O -1.040 -0.219 0.630", "O 0.258 -0.641 2.823", "O 1.324 -0.671 -2.032", "O 0.468 1.857 3.240", "O -1.242 -3.579 -0.736", "H -1.327 -0.646 -0.979", "H -0.092 -1.531 -4.014", "H -0.254 0.827 -3.367", "H 2.886 1.775 -1.400", "H 2.175 4.081 -0.940", "H -2.462 2.307 1.961", "H -1.478 1.409 1.159", "H 1.344 -0.905 -0.369", "H 1.257 2.189 2.780", "H 0.504 2.278 -1.020", "H 1.982 0.037 -2.146", "H -0.781 -2.995 0.644", "H -0.293 2.163 2.677", "H 0.388 0.372 3.001", "H -2.122 -3.985 -0.691", "H -1.357 -2.764 -1.278"]}, "run_times": ["search by a learned potential (OrbMol-v2) plus a model of solvation (28 atoms): 754 s on 32 vCPUs (Intel Xeon).", "convergence of saddles, with the descents to their ends, by B3LYP-D4 in C-PCM water, in PySCF, 6 runs (28 atoms): 321 to 1,208 s each on 16 vCPUs (AMD EPYC).", "relaxation of the lowest candidates by B3LYP-D4 in C-PCM water, in PySCF, 4 runs (28 atoms): 95 to 1,373 s each on 16 vCPUs (AMD EPYC, Intel Xeon).", "vibrations by B3LYP-D4 in C-PCM water, in PySCF, 5 runs (28 atoms): 646 to 1,181 s each on 32 vCPUs (AMD EPYC).", "def2-TZVPD single points in PySCF, in four functionals in SMD water, and in ωB97M-V also in C-PCM and a vacuum, 10 runs (28 atoms): 618 to 923 s each on 8 vCPUs (AMD EPYC, Intel Xeon).", "search by a learned potential (OrbMol-v2) plus a model of solvation, 4 runs (3 to 8 atoms): 10 to 135 s each on 4 vCPUs (AMD EPYC).", "relaxation of the lowest candidates by B3LYP-D4 in C-PCM water, in PySCF, 4 runs (3 to 8 atoms): 12 to 67 s each on 4 vCPUs (AMD EPYC).", "vibrations by B3LYP-D4 in C-PCM water, in PySCF, 4 runs (3 to 8 atoms): 7 to 80 s each on 4 vCPUs (AMD EPYC).", "search by a learned potential (OrbMol-v2) plus a model of solvation (20 atoms): 636 s on 16 vCPUs (Intel Xeon).", "relaxation of the lowest candidates by B3LYP-D4 in C-PCM water, in PySCF (20 atoms): 182 s on 8 vCPUs (AMD EPYC).", "vibrations by B3LYP-D4 in C-PCM water, in PySCF (20 atoms): 343 s on 16 vCPUs (AMD EPYC).", "def2-TZVPD single points in PySCF, in four functionals in SMD water, and in ωB97M-V also in C-PCM and a vacuum, 5 runs (3 to 20 atoms): 18 to 464 s each on 4 vCPUs (AMD EPYC, Intel Xeon)."]}